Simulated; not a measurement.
{"formula": "La2AgSi", "space_group": "Amm2", "property": "relaxed structure and formation energy", "method": {"name": "r²SCAN", "program": "dft", "known_error": "On alloys and other crystals with few anions or none in our tests, it missed measured formation enthalpies by 0.05 eV per atom and volumes by 1.5% on average. Its competing phases and elements may have used any of our builds. Put on one zero, their energies agreed within 0.13 meV per atom in nine of ten, but about one magnetic run in fifty ended in another state."}, "notes": ["The hull is built from a list of measured and predicted phases of these elements, in the same method. Most of those were relaxed by a learned potential and then loosely by DFT, which in a few left the potential's cell as it was.", "In our tests the cohesive energies of 22 transition metals missed by 0.4 eV per atom on average, and a compound carries its elements' errors in proportion.", "The states at the Fermi level are averaged over about 0.1 eV.", "A label such as La1 counts that element's sites, in the structure's order.", "The formation energy is relative to double hcp La, fcc Ag and diamond Si."], "caution": "Some of these results are doubtful; see the notes after them.", "structure": {"cell": {"a": 4.442, "b": 4.34, "c": 11.519}, "sites": [["La", "2a", 0, 0, 0], ["La", "2b", 0.5, 0, 0.2819], ["Ag", "2a", 0, 0, 0.706], ["Si", "2b", 0.5, 0, 0.5657]], "relaxed_in": "r²SCAN", "before_relaxation": {"source": "a guess, made by putting other elements into a known structure and scaling its cell", "space_group": "Amm2", "cell": {"a": 4.33, "b": 4.485, "c": 11.256}, "sites": [["La", "2a", 0, 0, 0], ["La", "2b", 0.5, 0, 0.2853], ["Ag", "2a", 0, 0, 0.6986], ["Si", "2b", 0.5, 0, 0.578]]}}, "values": {"formation_energy_eV_per_atom": -0.515, "energy_above_hull_meV_per_atom": 50, "cohesive_energy_eV_per_atom": 4.36, "band_gap_eV": 0.0, "states_at_fermi_level_per_eV_per_atom": 0.64, "unenhanced_sommerfeld_coefficient_mJ_per_K2_per_mol_of_atoms": 1.5, "density_g_per_cm3": 6.19, "volume_Å3_per_atom": 27.76, "magnetic_order": "ferromagnetic", "kind_of_order_is_decided_in_this_method": true, "net_moment_μB_per_formula_unit": 0.77, "dimensions_of_bonding": 3, "is_polar": true, "nearest_neighbours_Å": {"Ag–Si": 2.75, "La–Si": 3.2, "La–Ag": 3.22}, "neighbours": {"La1": "4 Si at 3.20 Å, 3 Ag (2 at 3.22 and 1 at 3.39 Å) and 6 La (2 at 3.93 and 4 at 3.99 Å)", "La2": "4 Ag at 3.23 Å, 3 Si (1 at 3.27 and 2 at 3.30 Å) and 6 La (2 at 3.93 and 4 at 3.99 Å)", "Ag": "2 Si at 2.75 Å (108° apart) and 7 La (2 at 3.22, 4 at 3.23 and 1 at 3.39 Å)", "Si": "2 Ag at 2.75 Å (108° apart) and 7 La (4 at 3.20, 1 at 3.27 and 2 at 3.30 Å)"}, "lowest_mixture_of_other_formulas": [{"formula": "La4Si3", "space_group": "I-43d", "share_of_atoms": 0.583, "formation_energy_eV_per_atom": -0.762, "structure_is_by_analogy": true}, {"formula": "LaAg2", "space_group": "Imma", "share_of_atoms": 0.25, "formation_energy_eV_per_atom": -0.3, "structure_is_from": "the Materials Project"}, {"formula": "LaAg", "space_group": "Pnma", "share_of_atoms": 0.167, "formation_energy_eV_per_atom": -0.268, "structure_is_by_analogy": true}], "energy_above_that_mixture_meV_per_atom": 50}, "notes_on_the_results": {"notes": ["DFT reaches this structure both by itself and after a learned potential has taken the relaxation's first steps. No distortion of lower symmetry was looked for, except any that an order of spins or orbitals brings, so the crystal may be unstable against one.", "Another structure of this formula, one built by analogy with a form of Pm₂AgSi, in space group Fm-3m, lies 44 meV per atom above the crystal.", "DFT often gives a metal weak moments that the real one lacks, so this one's may not be real."]}, "run_times": {"relaxation_and_ground_state": ["The learned potential PET-MAD, first guess at the structure, which DFT may not use (4 atoms): 14 s on 4 vCPUs (AMD EPYC).", "r²SCAN single point, 11 runs: from 7 s (4 atoms, 270 k-points, light settings) to 49 s (8 atoms, 135 k-points, spin-polarised, light settings) on 4 vCPUs (AMD EPYC), summing to 4.7 min.", "r²SCAN single point (16 atoms, 80 k-points, spin-polarised, light settings): 75 s on 16 vCPUs (AMD EPYC).", "r²SCAN relaxation, 3 runs (4 atoms): from 19 s (420 k-points, spin-polarised, 6 steps) to 45 s (1,944 k-points, spin-polarised, 3 steps) on 16 vCPUs (AMD EPYC), summing to 91 s.", "r²SCAN relaxation, 2 runs (4 atoms, 5 steps): 17 s (420 k-points) and 31 s (144 k-points, spin-polarised) on 4 vCPUs (AMD EPYC).", "r²SCAN single point with band energies (4 atoms, 1,944 k-points, bands at 318 k-points, spin-polarised): 33 s on 16 vCPUs (AMD EPYC).", "Together these used 76 vCPU-minutes."]}}